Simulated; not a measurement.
{"formula": "AgZnPS4", "space_group": "I-4", "property": "Raman spectrum", "method": {"name": "harmonic modes at Γ, from force constants, Born charges and Raman tensors by perturbation theory in r²SCAN, with Placzek's formula for a powder's areas at 532 nm and 300 K, off resonance", "program": "The DFT code, with our own scripts for the modes, their symmetries and their areas", "known_error": "In our tests on 40 insulators, half of 110 measured Raman lines were met within 1.4%, and nine in ten within 7%; the line of largest area was the one that is measured strongest in 8 of 10 crystals (whose spectra we took from memory), and no efficiency was set against a measured one."}, "notes": ["Strongest means of largest area. Widths aren't calculated, and a narrow line may stand taller.", "Only a few kinds of bond are examined in naming a mode's motion, so it may also stretch others.", "The remaining notes are on the crystal's structure and ground state.", "r²SCAN puts Cu's and Ag's filled d levels too high, so such a compound's gap is typically 0.6 to 1.1 eV too narrow, and can close."], "caution": "Some of these results are doubtful; see the notes after them.", "values": {"lines_allowed_by_symmetry": 13, "strongest_line_cm-1": 53, "strongest_line_percent_of_area": 27, "strongest_line_efficiency_1e-9_per_cm_per_sr": 750, "total_efficiency_1e-9_per_cm_per_sr": 2700, "lines": [{"frequency_cm-1": 53, "symmetry": "E", "area_percent_of_strongest": 100, "kinetic_energy_and_motion": "S 46%, Ag 40%"}, {"frequency_cm-1": 69, "symmetry": "B", "area_percent_of_strongest": 1, "kinetic_energy_and_motion": "Ag 57%, Zn 32%"}, {"frequency_cm-1": 123, "symmetry": "E", "area_percent_of_strongest": 14, "kinetic_energy_and_motion": "Zn 39%, S 33%, Ag 18%"}, {"frequency_cm-1": 167, "symmetry": "B", "area_percent_of_strongest": 9, "kinetic_energy_and_motion": "S 49%, Zn 39%"}, {"frequency_cm-1": 195, "symmetry": "A", "area_percent_of_strongest": 7, "kinetic_energy_and_motion": "S 100%; bends PS₄ groups"}, {"frequency_cm-1": 211, "symmetry": "E", "area_percent_of_strongest": 20, "kinetic_energy_and_motion": "S 62%, Zn 21%"}, {"frequency_cm-1": 251, "symmetry": "B", "area_percent_of_strongest": 9, "kinetic_energy_and_motion": "S 71%, P 27%; bends PS₄ groups"}, {"frequency_cm-1": 267, "symmetry": "A", "area_percent_of_strongest": 49, "kinetic_energy_and_motion": "S 100%; turns PS₄ groups"}, {"frequency_cm-1": 330, "symmetry": "E", "area_percent_of_strongest": 49, "kinetic_energy_and_motion": "S 82%; bends PS₄ groups"}, {"frequency_cm-1": 336, "symmetry": "B", "area_percent_of_strongest": 29, "kinetic_energy_and_motion": "S 92%; bends PS₄ groups"}, {"frequency_cm-1": 415, "symmetry": "A", "area_percent_of_strongest": 78, "kinetic_energy_and_motion": "S 100%; stretches P–S symmetrically"}, {"frequency_cm-1": 485, "symmetry": "B", "area_percent_of_strongest": "<1", "kinetic_energy_and_motion": "P 60%, S 40%; stretches P–S antisymmetrically"}, {"frequency_cm-1": 533, "symmetry": "E", "area_percent_of_strongest": "<1", "kinetic_energy_and_motion": "P 62%, S 38%; stretches P–S antisymmetrically"}], "optical_modes_by_where_symmetry_allows_them": {"Raman": "3A", "Raman and infrared": "5B + 5E"}, "mean_electronic_permittivity": 5.39}, "structure": {"cell": {"a": 5.797, "c": 9.269}, "sites": [["Ag", "2a", 0, 0, 0], ["Zn", "2b", 0, 0, 0.5], ["P", "2c", 0, 0.5, 0.25], ["S", "8g", 0.2026, 0.2693, 0.3611]], "relaxed_in": "r²SCAN", "starting_structure": "a calculated one from the Open Quantum Materials Database"}, "ground_state": {"method": "r²SCAN", "program": "dft", "energy_above_hull_meV_per_atom": 0, "magnetic_order": "none"}, "notes_on_the_results": {"notes": ["The line at 415 cm⁻¹ is 78% as strong as the strongest, so the calculation's error could make them change places.", "With a least direct gap of only 2.85 eV in r²SCAN, the Raman strengths are rough, and in our test a gap of 1.2 eV gave ZnO the wrong strongest line. They grow fast as a gap narrows, so any error in the gap shows in them, and a laser of 2.33 eV that is near the real gap, or above it, gives other strengths, by resonance.", "Polar modes are given at their transverse frequencies, with only the Raman area that is scattered within about 15 cm⁻¹ of those. Their longitudinal and oblique waves scatter at other frequencies, up to 562 cm⁻¹, and are left out of the lines, the total and the shares.", "A separate calculation of its harmonic spectrum, by frozen waves, found no imaginary mode at its own wavevectors."]}, "run_times": {"this_property": ["r²SCAN DFPT Γ-point phonons, permittivity and Born charges with their ground state (7 atoms, 5×5×5 k-mesh, further k-points of its own for the field's response): 31 s on 16 vCPUs (Intel Xeon).", "r²SCAN DFPT Raman tensors and χ⁽²⁾ with their ground state (7 atoms, 4×4×4 k-mesh, 5×5×5 k-mesh for the density and further k-points of its own for the field's response): 42 s on 16 vCPUs (Intel Xeon).", "Together these used 19 vCPU-minutes."]}}